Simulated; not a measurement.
{"material": "amorphous Si₄₆N₂₈B₁₅C₁₁ at 2.865 g/cm³", "nominal_atomic_percent": {"B": 15.0, "C": 11.0, "N": 28.0, "Si": 46.0}, "how_its_cells_were_made": "Learned potentials (NEPs) cooled 6 melts of about 100 atoms (starting temperature 3700 to 4300 K) at 8.1 to 38 K/ps, at the stated density. Of several coolings of each, the amorphous one of lowest energy was annealed by the learned potential PET-MAD. The amorphous ones were 6 from NEP89. VASP, in r²SCAN+rVV10 without spin, then relaxed each glass's atoms at 0 K. Springs hindered gas molecules from forming while it was hot. The density is an input. So fast a quench leaves far more dangling bonds than a real film has, and the composition may really crystallise or unmix.", "cell": "Number 3 of 6. One cell's values scatter about the glass's.", "atoms_in_the_cell": {"B": 15, "C": 11, "N": 27, "Si": 45}, "structure": {"method": "A learned potential's quench, last relaxed in r²SCAN+rVV10 by our DFT code.", "cubic_cell_side_angstrom": 10.392, "positions_angstrom": {"B": [[10.08, 0.82, 0.29], [7.76, 9.71, 8.96], [0.49, 7.44, 0.72], [10.28, 6.14, 8.22], [3.99, 0.21, 4.43], [1.97, 4.92, 7.46], [0.22, 4.55, 0.47], [0.93, 5.28, 4.96], [1.85, 7.02, 9.23], [4.49, 3.66, 7.83], [10.36, 6.59, 5.23], [7.58, 4.99, 9.46], [5.32, 0.12, 6.51], [5.44, 7.06, 3.05], [4.8, 3.41, 6.04]], "C": [[5.29, 0.92, 3.74], [9.75, 7.26, 3.86], [10.25, 6.03, 0.91], [3.94, 9.89, 5.78], [2.84, 0.37, 3.39], [1.65, 3.78, 0.75], [1.41, 6.31, 7.93], [2.95, 4.09, 8.36], [1.59, 4.31, 6.01], [1.0, 8.21, 9.75], [1.32, 5.23, 3.39]], "N": [[6.61, 1.92, 0.57], [1.13, 9.19, 6.49], [2.26, 7.94, 3.66], [2.88, 6.38, 10.15], [8.93, 0.29, 1.0], [4.96, 2.46, 8.73], [3.23, 9.13, 1.15], [0.68, 2.51, 3.19], [6.39, 3.97, 2.48], [1.35, 1.33, 5.52], [1.09, 0.63, 0.73], [0.59, 8.47, 1.69], [10.36, 10.17, 3.58], [3.49, 3.32, 2.96], [5.0, 8.45, 3.2], [4.39, 10.13, 9.26], [9.44, 2.76, 5.42], [5.98, 9.9, 1.18], [4.62, 4.2, 0.53], [4.38, 6.02, 2.85], [6.87, 6.71, 3.18], [0.5, 2.6, 7.93], [3.86, 1.53, 0.87], [8.33, 1.89, 2.99], [8.92, 4.57, 3.24], [2.82, 1.13, 7.67], [7.71, 9.46, 3.25]], "Si": [[9.11, 6.24, 9.77], [2.82, 6.24, 3.78], [1.57, 9.37, 0.63], [6.27, 4.74, 5.66], [10.07, 5.82, 2.75], [8.0, 7.88, 3.91], [9.7, 1.96, 9.04], [7.29, 0.25, 0.23], [7.76, 4.3, 7.44], [3.35, 8.98, 2.88], [6.0, 5.49, 0.13], [4.57, 8.6, 8.44], [3.69, 8.09, 6.33], [5.13, 2.54, 10.39], [5.83, 1.74, 5.39], [5.66, 6.89, 6.46], [4.46, 7.01, 10.0], [2.13, 2.43, 8.46], [1.17, 0.97, 3.87], [0.54, 8.5, 3.36], [9.83, 9.26, 6.9], [9.46, 2.98, 3.73], [3.3, 4.35, 5.31], [8.89, 0.23, 2.76], [1.77, 3.7, 2.59], [1.44, 7.44, 6.4], [4.72, 4.4, 2.32], [9.12, 5.99, 6.66], [3.94, 1.64, 2.71], [0.6, 2.72, 6.21], [7.92, 7.87, 6.19], [6.54, 9.2, 7.47], [7.54, 2.83, 1.71], [2.09, 1.97, 0.27], [2.24, 0.16, 6.41], [5.64, 5.32, 8.19], [7.27, 5.03, 3.57], [4.5, 0.96, 8.03], [7.96, 2.3, 6.25], [4.42, 10.17, 0.51], [8.58, 0.61, 7.67], [9.52, 8.43, 9.04], [8.85, 3.64, 10.36], [2.96, 4.66, 10.11], [6.07, 9.81, 2.91]]}}, "density": {"method": "It's an input.", "g_per_cm3": 2.86}, "pressure": {"method": "The static pressure at that density, in r²SCAN+rVV10 by our DFT code.", "known_error": "It was within 1.5 GPa of VASP's in 19 films. It depends on the quench, and isn't a prediction of a deposited film's stress.", "gpa": 4.2}, "thermal_conductivity": {"method": "Calculated by the harmonic theory of Allen and Feldman, in r²SCAN+rVV10 without spin, by our plane-wave PAW DFT code. That relaxed the cell's atoms again at its volume, to 0.003 eV/Å, and found its force constants by perturbation theory, at 500 eV and the k-point (¼, ¼, ¼). They were interpolated to 4×4×4 wavevectors, with the long-ranged forces of the Born charges. A mode's diffusivity sums its couplings to the others by the heat flux, and we gave that sum's delta function a Gaussian's standard deviation of 1.8 meV, which is four spacings of the lower half of the modes. The modes have Bose–Einstein statistics, and the structure is frozen at every temperature. Anharmonicity, the long free paths of sound waves, any electrons' heat and a film's interfaces are left out.", "known_error": "It failed its check, and can read far too low. For 17 films of silicon nitride, silicon and carbon at room temperature, it gave a median 0.7 of the measured value, and 0.4 to 1.0 for eight in ten. It told them apart no better than one constant does. Hydrogenated silicon came out at a third of the measured value, and a bulk diamond-like carbon at under a tenth. Three carbon films read 0.8 to 1.5 at room temperature, and 0.4 to 0.9 at 100 K.", "cautions": ["Some of these results are doubtful; see the notes after them."], "at_300_k_w_per_m_k": 1.22, "along_x_y_and_z_at_300_k_w_per_m_k": [1.34, 1.29, 1.02], "by_temperature_w_per_m_k": {"100 K": 0.486, "150 K": 0.766, "200 K": 0.969, "250 K": 1.11, "300 K": 1.22, "400 K": 1.35, "500 K": 1.42, "600 K": 1.47}, "notes_on_the_results": {"cautions": ["In this cell, halving or doubling the Gaussian changes the value at 100 K by 17%."]}}, "dielectric_response": {"method": "Perturbation theory in r²SCAN+rVV10 by our DFT code, on a shifted 2×2×2 mesh, with the ions' part from the harmonic modes at Γ. One soft mode can dominate that part in a cell.", "known_error": "These weren't checked against measurements, and defect levels in a quenched cell's gap can inflate them. In 16 cells the electronic constant was a median 7% above that of a method in VASP, and the static one 11%.", "electronic_dielectric_constant": 9.76, "static_dielectric_constant": 14.4, "mean_born_charges_e": {"B": 0.57, "C": -2.61, "N": -3.02, "Si": 2.26}}, "run_times": ["r²SCAN+rVV10 relaxation, perturbation theory with a field and Allen–Feldman sums in our DFT code (98 atoms): 684 s on 16 vCPUs (AMD EPYC)."]}